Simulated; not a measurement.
{"property": "core-level binding energies and their shifts (XPS)", "surface": "bare NiSi(010), in the setting Pnma, whose b is the shortest axis", "species": "CF3 (trifluoromethyl radical), after a reaction on the surface. It is split into CF2 (bonded to the surface's Si) and F (bonded to the surface's Si). Within the adsorbate 1 C–F bond opened. Within the slab 4 Ni–Si bonds opened.", "structure_from": "r²SCAN+rVV10 in our DFT code relaxed it, after a search with a learned potential. That search was for the whole adsorbate and met this product on the way, so other products may lie lower, and the barrier to it wasn't calculated. In that functional it lies at -4.06 eV from the clean slab and the free adsorbate.", "series": ["Core levels of the products of the adsorption of CFx on bare NiSi(010), in the setting Pnma, whose b is the shortest axis, changing the number of F", "Core levels of the products of the adsorption of CF3 on bare silicides and aluminides, changing the compound"], "slab": "The slab was cut from the bulk crystal, with 5 atomic layers. The lowest 2 are held at the bulk's places. Here its cell has 40 Ni, 40 Si, C and 3 F in all, on 1.13 nm², which makes 0.89 of the added species per nm². This five-layer slab takes a (1×2) distortion of up to 0.5 Å, which is calculated and not a measured one, and an adsorbate can change it. The clean face is metastable, as a rearranged form of a slab of 80 atoms lies about 0.1 eV lower in r²SCAN+rVV10.", "definition": "A binding energy is the energy that takes one electron out of that atom's core shell, with the other electrons relaxed and the nuclei held, as in the main line of an X-ray photoelectron spectrum (XPS). It counts from the Fermi level. For a shift from a gas, the clean face's work function is added. A shift is this line less the other, so that a positive one is a higher binding energy. Its initial-state part is the change in the depth of the shell's Kohn–Sham level without a hole, and its final-state part is the rest, which is negative where the hole is better screened. Satellites, multiplets and vibrations are left out.", "method": "Plane-wave PAW DFT in VASP 6.6.1, in r²SCAN, RPBE and PBEsol, all on that one structure, with a cutoff of 450 eV, real-space projectors, Gaussian smearing of 0.15 eV, a shifted 3×3 mesh, and the Coulomb kernel cut off across the vacuum. The PAW files are Ni, Si_GW, C and F. Each energy is the difference of two self-consistent total energies, with and without the hole (ΔSCF). The hole is spherical and has no spin, and the rest of the core is frozen. The runs have no spin. The electron goes to the Fermi level. Our own classical correction, for a charge and its mirror image with the calculated dipole, takes out the repulsion of the hole's periodic images. Charges are Bader's, from critic2, and count the hole's own. They're only a rough guide to a shift, since a hole makes its atom's basin swell, and the border between two atoms of one element moves easily. So a species' gain of Bader electrons overstates what the hole draws from the slab, most of all where its atom is bonded to the surface. A bond here is a distance within about 0.4 Å of the sum of two covalent radii.", "scale": "The calculation gives only differences, so each functional is made to match one measured line of each element, which no shift depends on: F 1s at 694.31 eV in HF gas (as given by Beach, 1985); C 1s at 290.84 eV in CH4 gas (as given by Wang and Chong, 2025); Si 2p3/2 at 107.1 eV in SiH4 gas (our estimate from the 107.3 eV that Ozaki et al., 2016 give for Si 2p, which we take for the doublet's centre); Ni 2p3/2 at 852.8 eV from the Fermi level in NiAl (as given by Hsu et al., 1988).", "known_errors": "Our lab check was on faces of metals, clean and with atoms or small molecules. r²SCAN missed 19 measured shifts of the substrate's own top atoms by 0.07 eV on average, or 20% of their mean size (RPBE by 0.06 eV and PBEsol by 0.06 eV), and by 0.1 at most, and had the right sign in 15 of the 15 of 0.2 eV or more. It missed 34 binding energies by 0.20 eV on average, or 0.05% (RPBE by 0.26 eV and PBEsol by 0.27 eV), and by 0.7 at most. In a change of those from one species or surface to another it missed by 0.29 eV, or 23% of the changes' mean size. That met our own marks. It had no case like this one, with such a species on this sort of substrate, so these values' errors may be larger. The scale of Ni is set in a metallic crystal, and carries over to other materials less well. On such scales r²SCAN's binding energies of gases were off from measurements by -0.1 to +0.1 eV for Sn, -1.2 to -0.3 eV for Ti, -1.1 to -0.3 eV for Cr, +0.3 to +0.4 eV for Fe and +0.2 to +0.9 eV for Co (at most 0.3%), and no other element was tested. A distance between such a line and another element's has that error too, and shifts between like compounds should be surer. On the molecules by which we chose the PAW files, r²SCAN's shifts differed on average from those of all-electron PySCF, whose whole core relaxes, by 0.03 eV for F (3%; 8 molecules; 0.01 eV in the final-state part alone), 0.05 eV for C (1%; 10 molecules; 0.03 eV in the final-state part alone), 0.18 eV for Si (7%; 6 molecules; 0.11 eV in the final-state part alone) and 0.08 eV for Ni (8%; 3 molecules; 0.23 eV in the final-state part alone). In tests on Al, Cu or Ru, a line moved by 0.02 eV on average and 0.07 at most with the holes twice as far apart, at the same coverage (6 holes, in PBEsol); by 0.01 eV on average and 0.02 at most with a finer k-mesh (6 holes, in PBEsol); by 0.04 eV on average and 0.14 at most with a cutoff of 600 eV and exact projectors (6 holes, in r²SCAN). At the top of a tall species the holes' distance moved one by 0.11 eV. No thicker slab of a metal was tested. No shift of a surface species from a free molecule was checked against measurements, and such a one also has the error of the face's vacuum level. The lines are for this coverage, and include the field of the species in the other cells. In three PBEsol tests outside metals, a quarter of the coverage moved a line by 0.14 to 0.37 eV, or 14 to 27% of the species' change to the vacuum level. A line also depends on its structure: bonds 0.02 Å shorter moved one molecule's Hf 4f by 0.22 eV.", "substrate": {"about": "Its own lines are of a hole in a supercell of 96 atoms of the bulk crystal, at the slab's calculated lattice. The scales' crystals have lattices of their own, so even a pure metal's line can differ a little from the one that sets its scale.", "binding_energy_eV": {"Ni 2p3/2": {"r²SCAN": 853.74, "RPBE": 853.68, "PBEsol": 853.66}, "Si 2p3/2": {"r²SCAN": 99.57, "RPBE": 99.68, "PBEsol": 99.77}}, "clean_face's_work_function_eV": {"r²SCAN": 4.72, "RPBE": 4.54, "PBEsol": 4.73}, "work_function_with_the_species_in_r²SCAN_eV": 5.29}, "lines": [{"line": "F 1s", "atom": "F1", "which_is": "F, bonded to Si of the surface", "atoms_like_it_with_itself": 1, "bond_lengths_ang": {"surface Si": [1.61]}, "height_over_the_clean_face's_outermost_heavy_atom_ang": 1.6, "binding_energy_eV": {"r²SCAN": 684.91, "RPBE": 684.87, "PBEsol": 684.94}, "shifts": [{"from": "free HF's F bonded to H", "eV": {"r²SCAN": -4.68, "RPBE": -4.9, "PBEsol": -4.64}, "initial-state_part_in_r²SCAN_eV": -0.09, "final-state_part_in_r²SCAN_eV": -4.59}], "in_r²SCAN": {"bader_charge_without_and_with_the_hole_e": [-0.87, -0.09], "species'_gain_of_bader_electrons_with_the_hole": 0.27, "correction_for_the_hole's_images_already_included_eV": -0.02}}, {"line": "C 1s", "atom": "C2", "which_is": "C in CF2, bonded to 2 F, and to 2 Si of the surface", "atoms_like_it_with_itself": 1, "bond_lengths_ang": {"F": [1.35, 1.41], "surface Si": [1.99, 2.01]}, "height_over_the_clean_face's_outermost_heavy_atom_ang": 1.3, "binding_energy_eV": {"r²SCAN": 286.9, "RPBE": 286.84, "PBEsol": 287.01}, "shifts": [{"from": "free CH4's C bonded to 4 H", "eV": {"r²SCAN": 0.78, "RPBE": 0.53, "PBEsol": 0.9}, "initial-state_part_in_r²SCAN_eV": 5.04, "final-state_part_in_r²SCAN_eV": -4.26}], "in_r²SCAN": {"bader_charge_without_and_with_the_hole_e": [0.09, -0.21], "species'_gain_of_bader_electrons_with_the_hole": 0.68, "correction_for_the_hole's_images_already_included_eV": -0.01}}, {"line": "F 1s", "atom": "F3", "which_is": "F in CF2, bonded to C", "atoms_like_it_with_itself": 2, "bond_lengths_ang": {"C": [1.35]}, "height_over_the_clean_face's_outermost_heavy_atom_ang": 2.4, "binding_energy_eV": {"r²SCAN": 685.9, "RPBE": 685.91, "PBEsol": 685.97}, "shifts": [{"from": "free HF's F bonded to H", "eV": {"r²SCAN": -3.69, "RPBE": -3.86, "PBEsol": -3.61}, "initial-state_part_in_r²SCAN_eV": 0.74, "final-state_part_in_r²SCAN_eV": -4.43}], "in_r²SCAN": {"bader_charge_without_and_with_the_hole_e": [-0.68, 0.02], "species'_gain_of_bader_electrons_with_the_hole": 0.55, "correction_for_the_hole's_images_already_included_eV": -0.05}}, {"line": "Si 2p3/2", "atom": "Si4", "which_is": "surface Si bonded to 4 Ni and Si, and to F of the species", "atoms_like_it_with_itself": 1, "bond_lengths_ang": {"Ni": [2.27, 2.3, 2.34, 2.36], "Si": [2.59], "species F": [1.61]}, "height_over_the_clean_face's_outermost_heavy_atom_ang": 0.1, "binding_energy_eV": {"r²SCAN": 99.97, "RPBE": 100.02, "PBEsol": 100.1}, "shifts": [{"from": "the substrate's own line", "eV": {"r²SCAN": 0.4, "RPBE": 0.34, "PBEsol": 0.33}, "initial-state_part_in_r²SCAN_eV": 0.13, "final-state_part_in_r²SCAN_eV": 0.27}], "in_r²SCAN": {"bader_charge_without_and_with_the_hole_e": [1.2, 0.52], "correction_for_the_hole's_images_already_included_eV": 0.0}}, {"line": "Si 2p3/2", "atom": "Si5", "which_is": "surface Si bonded to 4 Ni, and to C of the species", "atoms_like_it_with_itself": 1, "bond_lengths_ang": {"Ni": [2.31, 2.33, 2.34, 2.36], "species C": [1.99]}, "height_over_the_clean_face's_outermost_heavy_atom_ang": 0.0, "binding_energy_eV": {"r²SCAN": 99.1, "RPBE": 99.2, "PBEsol": 99.32}, "shifts": [{"from": "the substrate's own line", "eV": {"r²SCAN": -0.47, "RPBE": -0.47, "PBEsol": -0.45}, "initial-state_part_in_r²SCAN_eV": -0.4, "final-state_part_in_r²SCAN_eV": -0.07}], "in_r²SCAN": {"bader_charge_without_and_with_the_hole_e": [0.91, 0.01], "correction_for_the_hole's_images_already_included_eV": 0.0}}, {"line": "Si 2p3/2", "atom": "Si6", "which_is": "surface Si bonded to 4 Ni and Si, and to C of the species", "atoms_like_it_with_itself": 1, "bond_lengths_ang": {"Ni": [2.3, 2.32, 2.4, 2.42], "Si": [2.48], "species C": [2.01]}, "height_over_the_clean_face's_outermost_heavy_atom_ang": 0.1, "binding_energy_eV": {"r²SCAN": 99.15, "RPBE": 99.25, "PBEsol": 99.37}, "shifts": [{"from": "the substrate's own line", "eV": {"r²SCAN": -0.42, "RPBE": -0.43, "PBEsol": -0.4}, "initial-state_part_in_r²SCAN_eV": -0.45, "final-state_part_in_r²SCAN_eV": 0.03}], "in_r²SCAN": {"bader_charge_without_and_with_the_hole_e": [0.86, -0.08], "correction_for_the_hole's_images_already_included_eV": 0.0}}], "agreement_of_the_functionals": {"shifts_whose_sign_they_agree_on": 6, "shifts_whose_sign_they_disagree_on": 0, "their_mean_span": "0.17 eV, or 10% of the shifts' mean size"}, "clean_face's_top_atoms'_binding_energies_in_r²SCAN_eV": ["Si bonded to 4 Ni and Si, 0.0 Å deep: 98.99", "Si bonded to 5 Ni, 0.0 Å deep: 99.49", "Si bonded to 6 Ni and Si, 1.7 Å deep: 99.35"], "structure": {"about": "In Å, with z along the outward normal. The atoms with lines are numbered, and the rest of the species and the slab's nearest atoms follow.", "cell_ang": [[10.179, 0.0, 0.0], [0.0, 11.095, 0.0], [0.0, 0.0, 20.0]], "atoms": ["F1 0.00 0.00 0.00", "C2 3.61 -0.45 -0.25", "F3 4.13 -1.13 0.80", "Si4 -0.17 0.63 -1.47", "Si5 4.78 0.52 -1.53", "Si6 2.51 -1.55 -1.50", "F 2.83 0.58 0.32", "Ni -1.91 2.07 -1.67", "Ni 0.74 -3.01 -1.64", "Ni 0.64 2.77 -1.76", "Ni 3.14 2.14 -1.60", "Ni 3.22 -3.75 -1.71", "Ni 5.85 -0.82 -3.11", "Ni 0.82 -0.78 -3.05", "Ni 5.71 2.66 -1.71", "Ni -1.74 -0.17 -3.04", "Ni 3.33 -0.15 -3.27", "Si 4.19 -2.34 -3.14", "Si 1.68 1.37 -3.13", "Si 6.74 1.32 -3.13", "Si -0.94 3.26 -3.25", "Si 4.14 3.23 -3.22", "Si 1.64 -4.23 -3.24", "Si 4.94 0.41 -4.86", "Si -0.17 0.38 -4.81", "Si 2.35 -1.41 -4.87", "Si 7.46 -1.64 -1.60", "Si -0.83 -2.34 -3.12", "Ni 5.74 -3.03 -1.65"]}, "run_times": ["the ground state of a slab in VASP, in PBEsol and then RPBE and then r²SCAN (84 atoms): 1,046 s on 16 vCPUs (AMD EPYC).", "a core hole of a slab in VASP, in PBEsol and then RPBE and then r²SCAN, 6 runs (84 atoms): 1,038 to 1,993 s each on 16 vCPUs (AMD EPYC, Intel Xeon)."]}